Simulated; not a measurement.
{"formula": "Sc2AuAl3", "space_group": "Pmm2", "property": "optical response and colour of a metal", "method": {"name": "r²SCAN", "program": "dft", "known_error": "In our tests on 21 metals, its reflectance near 633 nm missed the measured one by 4 percentage points in the median, but by 19 to 28 in copper, TiN and AuAl₂, and in an earlier test by 38 in VN."}, "notes": ["The spectrum is that of independent particles, without local fields or spin–orbit coupling. The free electrons' damping isn't calculated, but taken as 0.1 eV. The transitions between bands are smeared by 0.1 eV, and their lifetimes, which would smooth peaks and dips, are left out.", "A reflectance is a flat surface's at normal incidence, and the colour is that of its mirror reflection in daylight. They and ε are means over polarisations. The film is free-standing and has that mean ε, and the sunlight is AM1.5G. The sphere is far smaller than the wavelength, and a value for a range is a mean over photon energy.", "The lowest plasmon is taken as the first energy at which ε₁ rises through zero with an ε₂ under 2, or under 5 if that zero is sharp. The strongest peak of energy loss can lie far higher. Over 8 eV ε₁ often grazes zero, so the plasmon can be many eV wide, and another zero could have counted. Its energy hasn't been tested against measurement."], "structure": {"cell": {"a": 3.23, "b": 4.445, "c": 7.694}, "sites": [["Sc", "1a", 0, 0, 0], ["Sc", "1b", 0, 0.5, 0.4937], ["Au", "1c", 0.5, 0, 0.664], ["Al", "1c", 0.5, 0, 0.3325], ["Al", "1d", 0.5, 0.5, 0.1624], ["Al", "1d", 0.5, 0.5, 0.8275]], "relaxed_in": "r²SCAN", "starting_structure": "a calculated one, made by putting other elements into a structure from the Materials Project or the Crystallography Open Database and relaxing it with the learned potential PET-OMat"}, "values": {"unscreened_plasma_energy_of_free_electrons_eV": 4.14, "least_unscreened_plasma_energy_over_polarisations_eV": 3.32, "polarisation_of_plasmon_and_onset": "along a", "lowest_plasmon_eV": 13.66, "interband_onset_eV": null, "reflectance_percent": {"450 nm": 47, "550 nm": 50, "633 nm": 53, "650 nm": 54}, "permittivity_at_633_nm": {"ε1": -1.2, "ε2": 17}, "interband_ε2": {"0.5 eV": 47, "0.75 eV": 39, "1 eV": 31, "1.25 eV": 25, "1.5 eV": 25, "2 eV": 16, "3 eV": 13, "5 eV": 9.4}, "plasmonic_quality_−ε1/ε2_at_633_nm": 0.07, "colour_CIELAB": {"L*": 76, "a*": 1, "b*": 3, "C*": 3}, "sunlight_absorbed_by_an_opaque_piece_percent": 43, "daylight_through_a_10_nm_film_percent": 28, "width_of_hyperbolic_range_eV": 0.0, "absorption_of_a_small_sphere_in_water_um2_per_um3": {"400 to 700 nm": 17, "700 to 1350 nm": 5.5}, "mean_interband_ε2_from_800_to_2500_nm": 32}, "ground_state": {"method": "r²SCAN", "program": "dft", "energy_above_hull_meV_per_atom": 43, "magnetic_order": "none"}, "notes_on_the_results": {"notes": ["The free electrons' plasma energy is 4.14 eV (5.1 along a, 3.8 along b and 3.3 along c). The plasmon is given for light polarised along a, where the crystal conducts best. That polarisation's ε₁ first rises through zero at 3.03 eV, but with an ε₂ of 9.2 that is too damped to count as a plasmon. The lowest zero that is sharp, or has little loss, is the plasmon at 13.66 eV.", "For light polarised along a, the ε₂ of the transitions between bands is already over 1 at 0.3 eV, the lowest energy that is looked at, so no onset is given. A clear window, in which it stays under 1 just above the plasmon, is looked for only where the plasmon lies under 5 eV.", "At 633 nm, by axis, ε is −5.5 + 16i along a, 0.44 + 17i along b and 1.4 + 18i along c. Depending on the polarisation, it reflects 58% along a, 50% along b and 51% along c, a contrast of 7 points by the unrounded values.", "The absorption of a small sphere of it in water has no strong, clear peak between 0.5 and 5 eV, but rises to 55 μm² per μm³ by 5 eV. The sphere's plasmon needs ε₁ near −3.5 and a small ε₂.", "From 1.02 eV to 3.03 eV, ε₁ is negative for one polarisation and positive for another, and that is the widest of several such stretches. But to count as hyperbolic it has to be larger in size than ε₂ in both, and no such range is 0.05 eV wide. Within that stretch it comes nearest at 1.28 eV, where ε is −7.8 + 26i along a, −2.0 + 26i along b and 6.3 + 25i along c.", "The remaining notes are on the crystal's structure and ground state.", "Another structure of this formula, one from Alexandria in space group P6_3/mmc, lies 22 meV per atom below the crystal."]}, "run_times": {"this_property": ["r²SCAN single point with independent-particle optics (6 atoms, 504 k-points, 252-point k-mesh for the optics, 70 bands, k·p interpolation between the k-points): 66 s on 4 vCPUs (Intel Xeon)."]}}